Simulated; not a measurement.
{"formula": "ZrTe2S6", "space_group": "C2/m", "property": "Bader charges", "method": {"name": "r²SCAN+rVV10, with Bader's analysis of the density", "program": "our DFT code", "known_error": "In our tests on over 100 crystals, our DFT code's and VASP's mean charges of an element differed by 0.01 e in the median, and by about 0.3 e at most, in perchlorates, where our DFT code's match a calculation with all the electrons."}, "notes": ["Sites are numbered by element in the order of the structure's list, and are given only where an element's atoms differ by 0.05 e or more.", "A Bader charge is not an oxidation state: in a salt it's usually smaller, and in an alloy it also counts how the atoms share the space.", "Our own script averages the atoms' charges, and gives any maximum of the density on a bond between two like atoms of a non-metal or metalloid to those atoms.", "The values leave out spin–orbit coupling.", "The remaining notes are on the crystal's structure and ground state.", "Without spin–orbit coupling, a narrow gap in r²SCAN+rVV10 of a compound of Sb, Te, Hg or Tl can be too wide as well as too narrow."], "structure": {"cell": {"a": 12.099, "b": 3.748, "c": 10.623, "beta": 113.85}, "sites": [["Zr", "2a", 0, 0, 0], ["Te", "4i", 0.3335, 0, 0.669], ["S", "4i", -0.0046, 0, 0.24], ["S", "4i", 0.336, 0, 0.4157], ["S", "4i", 0.3385, 0, 0.9173]], "relaxed_in": "r²SCAN+rVV10", "starting_structure": "a calculated one from the Alexandria database"}, "values": {"mean_charges_e": {"Zr": 2.18, "Te": 1.28, "S": -0.79}, "charges_of_unlike_sites_e": {"S1": -0.79, "S2": -0.63, "S3": -0.95}, "mean_basin_volumes_Å3": {"Zr": 12.6, "Te": 19.1, "S": 28.2}}, "ground_state": {"method": "r²SCAN+rVV10", "program": "our DFT code", "energy_above_hull_meV_per_atom": 103, "magnetic_order": "none"}, "run_times": {"this_property": ["Our DFT code, r²SCAN+rVV10 single point with Bader charges (9 atoms, 180 k-points): 31 s on 4 vCPUs (AMD EPYC)."]}}